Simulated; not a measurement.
{"formula": "Tl2PbI2Br2", "space_group": "I4/mmm", "property": "relaxed structure and formation energy", "method": {"name": "r²SCAN+rVV10", "program": "dft", "known_error": "On layered crystals in our tests, it missed measured formation enthalpies by 0.08 eV per atom and volumes by 1.9% on average. Its competing phases and elements may have used any of our builds. Put on one zero, their energies agreed within 0.13 meV per atom in nine of ten, but about one magnetic run in fifty ended in another state."}, "notes": ["A learned potential took the relaxation's first steps, and DFT finished it. No distortion of lower symmetry was looked for, except any that an order of spins or orbitals brings, so the crystal may be unstable against one.", "The values with spin–orbit coupling rest on a further run, with no atom moved. All the others leave it out. In our tests on four compounds of Pb, formation energies lay 0.12 eV per atom below measured enthalpies on average without the coupling, and 0.03 below with it.", "The hull is built from a list of measured and predicted phases of these elements, in the same method. Most of those were relaxed by a learned potential and then loosely by DFT, which in a few left the potential's cell as it was.", "Without spin–orbit coupling, which lowers free atoms of Tl, Pb, Bi and Po, the cohesive energy is too high.", "The formation energy is relative to hcp Tl, fcc Pb, solid I₂ and solid Br₂.", "Our list of phases has no other structure of this formula, so none was compared.", "Without spin–orbit coupling, the gap in r²SCAN+rVV10 of a halide of Tl or Pb is typically about 10% too narrow.", "With spin–orbit coupling a gap in r²SCAN+rVV10 is usually too narrow, so it needn't be nearer the real one than the gap without."], "values": {"formation_energy_eV_per_atom": -0.774, "energy_above_hull_meV_per_atom": 103, "cohesive_energy_eV_per_atom": 2.73, "band_gap_eV": 2.28, "gap_is_direct": true, "least_direct_gap_eV": 2.28, "density_g_per_cm3": 5.89, "volume_Å3_per_atom": 41.46, "magnetic_order": "none", "formation_energy_with_spin_orbit_eV_per_atom": -0.685, "band_gap_with_spin_orbit_eV": 1.37, "least_direct_gap_with_spin_orbit_eV": 1.37, "dimensions_of_bonding": 2, "is_polar": false, "nearest_neighbours_Å": {"Pb–Br": 2.89, "Pb–I": 3.16, "Tl–I": 3.27}, "neighbours": {"Tl": "1 I at 3.27 Å [4 more I at 4.19 Å]", "Pb": "4 Br at 2.89 Å and 2 I at 3.16 Å [PbBr₄I₂ octahedron]", "I": "1 Pb at 3.16 Å and 1 Tl at 3.27 Å (Pb–I–Tl 180°)", "Br": "2 Pb at 2.89 Å (180° apart)"}, "lowest_mixture_of_other_formulas": [{"formula": "Tl4PbI6", "space_group": "Pbam", "share_of_atoms": 0.524, "formation_energy_eV_per_atom": -0.736, "structure_is_from": "the Materials Project"}, {"formula": "TlPb2Br5", "space_group": "P2_1/c", "share_of_atoms": 0.305, "formation_energy_eV_per_atom": -1.051, "structure_is_from": "the Materials Project"}, {"formula": "Tl3PbBr5", "space_group": "P2_12_12_1", "share_of_atoms": 0.171, "formation_energy_eV_per_atom": -1.0, "structure_is_from": "the Materials Project"}], "energy_above_that_mixture_meV_per_atom": 103}, "structure": {"cell": {"a": 5.782, "c": 17.361}, "sites": [["Tl", "4e", 0, 0, 0.3702], ["Pb", "2a", 0, 0, 0], ["I", "4e", 0, 0, 0.1819], ["Br", "4c", 0, 0.5, 0]], "relaxed_in": "r²SCAN+rVV10", "before_relaxation": {"source": "a calculated one from the Alexandria database", "space_group": "I4/mmm", "cell": {"a": 5.91, "c": 17.755}, "sites": [["Tl", "4e", 0, 0, 0.3659], ["Pb", "2a", 0, 0, 0], ["I", "4e", 0, 0, 0.1803], ["Br", "4c", 0, 0.5, 0]]}}, "notes_on_the_results": {"notes": ["Through its 2 I and 4 Br, Pb shares corners with 4 Pb (Pb–Br–Pb 180°). That count leaves out Tl.", "The strongest bonds, judged by their lengths, form layers, and the shortest contact between those is Tl–Br at 3.67 Å.", "No moments survive from a start with parallel spins.", "The band gap is direct, at the zone-boundary point k = (0.5, 0.5, 0). Here k is in the reciprocal axes of the conventional cell."]}, "run_times": {"relaxation_and_ground_state": ["The learned potential PET-MAD, first guess at the structure, which DFT may not use (7 atoms): 11 s on 4 vCPUs (AMD EPYC).", "r²SCAN+rVV10 single point, 2 runs (7 atoms, 32 k-points): 4 s and 9 s (spin-polarised) on 4 vCPUs (Intel Xeon).", "r²SCAN+rVV10 relaxation (7 atoms, 32 k-points, 7 steps): 14 s on 4 vCPUs (Intel Xeon).", "r²SCAN+rVV10 relaxation (7 atoms, 147 k-points, 5 steps): 12 s on 16 vCPUs (Intel Xeon).", "r²SCAN+rVV10 single point with band energies, 2 runs (7 atoms, 32 k-points): 7 s (bands at 14 k-points) and 11 s (bands at 41 k-points) on 4 vCPUs (Intel Xeon).", "r²SCAN+rVV10+SOC single point with band energies, 2 runs (7 atoms, 32 k-points): 6 s (bands at 8 k-points) and 13 s (with a search for the band edges over many further k-points) on 16 vCPUs.", "Together these used 12 vCPU-minutes."]}}